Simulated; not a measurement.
{"formula": "Cd4TeSe3", "space_group": "P-43m", "property": "point defect", "of": {"defect": "Se vacancy"}, "method": {"name": "DD-RSH-CAM supercell at one k-point, with the atoms relaxed from where r²SCAN+rVV10 left them after a search in PBEsol, and corrected for its size, with r²SCAN+rVV10's changes of energy in a larger supercell of 96 atoms", "program": "VASP 6.6.1, with our DFT code for the band gap and the permittivities, and pydefect 0.10.1 for the correction", "known_error": "Seven anion vacancies' levels were 0.2 eV from measured ones on average; those tests had no larger supercell and no relaxation in the hybrid."}, "notes": ["Charges from +2 to 0 were calculated, in a supercell of 48 atoms whose images lie 10.7 Å apart. There, at one mean-value k-point, away from Γ, VASP relaxed seven defect structures with PBEsol, and then, with r²SCAN+rVV10, the best at each charge that the defect held. A relaxation stops, often at its first step in the second functional, once it is predicted to gain under 4 meV more in the first or 8 meV in the second, and that gain is counted. One that runs out of steps may have up to 50 meV left. The size correction (after Kumagai and Oba) uses a static permittivity of 10.2.", "The remaining notes are on the crystal's structure and ground state.", "Without spin–orbit coupling, a narrow gap in r²SCAN+rVV10 of a compound of Sb, Te, Hg or Tl can be too wide as well as too narrow.", "With spin–orbit coupling a gap in r²SCAN+rVV10 is usually too narrow, so it needn't be nearer the real one than the gap without."], "caution": "Some of these results are doubtful; see the notes after them.", "structure": {"cell": {"a": 6.206}, "sites": [["Cd", "4e", 0.2589, 0.2589, 0.2589], ["Te", "1a", 0, 0, 0], ["Se", "3c", 0, 0.5, 0.5]], "relaxed_in": "r²SCAN+rVV10", "starting_structure": "an ordered model of a disordered alloy, made by putting other elements into a structure from the Materials Project or the Crystallography Open Database and relaxing it with the learned potential PET-OMat"}, "values": {"host_band_gap_eV": 1.84, "stable_charges": [2, 0], "further_charges_may_be_stable": true, "transition_levels": [{"charges": "+2/0", "above_valence_band_eV": 1.33, "below_conduction_band_eV": 0.51}]}, "ground_state": {"method": "r²SCAN+rVV10", "program": "our DFT code", "energy_above_hull_meV_per_atom": 11, "magnetic_order": "none"}, "notes_on_the_results": {"notes": ["VASP then relaxed the perfect cell and three of the defect's structures in DD-RSH-CAM, on the same lattice but without dispersion forces. The perfect cell's atoms hardly moved. The valence-band top is the perfect cell's highest level, moved by r²SCAN's step from its k-point to the true top, and the gap of 1.8 eV is DD-RSH-CAM's by our DFT code. These values leave out spin–orbit coupling, which narrows the ground state's gap by 0.16 eV. DD-RSH-CAM's share of exact exchange falls from 100% at short range to 15% at long range, which is the inverse of the crystal's electronic permittivity, and is half way between at 0.4 Å.", "With r²SCAN+rVV10, VASP also relaxed the states that are stable or nearly so in a larger supercell, of 96 atoms whose images lie 15.2 Å apart, and corrected them likewise. That changed their energies by +0.02 eV at +2, +0.02 eV at +1 and −0.03 eV at 0. DD-RSH-CAM wasn't run in that cell, and its energies at those charges are given the same changes.", "As the Fermi level rises through the gap, the defect's charge goes from +2 to 0. (+2/0) lies 1.33 eV above the valence-band top and 0.51 eV below the conduction-band bottom. It takes more than one electron at once (negative U), and there the charge +1 lies 0.37 eV higher. No negative state was found to be stable in the gap.", "Counting from the valence-band top, the study from r²SCAN+rVV10's energies, in HSE06's gap of 1.4 eV, has (+2/0) at 0.90 eV. That puts (+2/0) 0.50 eV below HSE06's conduction-band bottom.", "At a charge of +2, its 4 nearest Cd (at first 2.66 Å away) move about 0.7 Å outwards. At a charge of 0, its 4 nearest Cd (at first 2.66 Å away) move by up to 0.6 Å outwards and 0.6 Å inwards.", "The defect's own relaxation in DD-RSH-CAM gained 0.01 eV at +2, 0.01 eV at +1 and 0.02 eV at 0.", "The following capture's numbers are only for information, and aren't settled, since one of its two states isn't counted as stable. At a charge of 0 the defect can capture a hole from the valence-band top, which frees 0.96 eV. The atoms then move, by 7.9 amu^½ Å in mass-weighted distance, and give 0.59 eV to phonons, so the emission peaks at 0.37 eV. Of that relaxation, 0.09 eV is the correction for the cell's size, mostly for the ions' polarisation beyond it. The motion and its forces are only those within the cell. By the forces that set off that motion, the phonons' mean energy is 15 meV, and so the Huang–Rhys factor is 39. That makes the band 0.22 eV wide at half its height in the cold, and 0.42 eV at 300 K. The two states' parabolas cross 0.06 eV up, which is the classical barrier to capture without light. Any error in DD-RSH-CAM's gap passes into these energies. This capture is at the level (+1/0), 0.96 eV above the valence-band top and 0.88 eV below the conduction-band bottom. That isn't among the levels above, since the state at a charge of +1 misses being stable by 0.37 eV where it comes nearest. In that state, with one unpaired electron and 45% of the atoms' spin on two Cd, its 4 nearest Cd (at first 2.66 Å away) move by up to 0.7 Å outwards and 0.2 Å inwards.", "No run was made at a negative charge, since the search stops where PBEsol shows no level of the defect's own for more electrons, so such a state isn't ruled out.", "Another form of this crystal is 3 meV per atom lower, so this one may be unstable to a distortion that this supercell can't hold."]}, "run_times": {"this_property": ["Our DFT code, r²SCAN DFPT permittivity and Born charges with their ground state (8 atoms, 5×5×5 k-mesh, 7×7×7 k-mesh for the density and further k-points of its own for the field's response): 64 s on 16 vCPUs (AMD EPYC).", "Our DFT code, RPA@r²SCAN dielectric matrix at one q-point with its ground state (8 atoms, 4 k-points, 997 empty bands, 150 eV screening cutoff): 13 s on 16 vCPUs (AMD EPYC).", "Our DFT code, DD-RSH-CAM single point (8 atoms, 54 k-points): 17 s on 16 vCPUs (AMD EPYC).", "Our DFT code, DD-RSH-CAM's screened stand-in single point with band energies (8 atoms, 54 k-points, bands at 1 k-point): 37 s on 16 vCPUs (Intel Xeon).", "Our DFT code, r²SCAN single point, 2 runs (8 atoms): 8 s (54 k-points) and 12 s (256 k-points) on 4 vCPUs (AMD EPYC).", "Our DFT code, r²SCAN single point with band energies, 3 runs (8 atoms, 5×5×5 k-mesh): from 9 s (bands at 2 k-points) to 17 s (bands at 36 k-points) on 4 vCPUs (AMD EPYC), summing to 36 s.", "Our DFT code, HSE06 single point with band energies (8 atoms, 54 k-points, bands at 1 k-point): 26 s on 16 vCPUs (AMD EPYC).", "Our DFT code, r²SCAN DFPT Γ-point phonons, permittivity and Born charges with their ground state (8 atoms, 5×5×5 k-mesh, 7×7×7 k-mesh for the density and further k-points of its own for the field's response): 76 s on 16 vCPUs (AMD EPYC).", "pydefect, finite-size charge corrections, 13 runs: 2 to 3 s each on 4 vCPUs (AMD EPYC), summing to 27 s.", "Its runs, timed or not, include those on the perfect crystal, and the semilocal search for the defect's structures."]}}